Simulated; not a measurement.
{"formula": "Pd4BBi", "space_group": "C2/c", "property": "band gap", "method": {"name": "HSE06, without phonons or spin–orbit coupling, but for the values that name the coupling", "program": "dft", "known_error": "In our tests HSE06 closed several narrow gaps, of up to 0.3 eV, and an optical one of 0.75 eV. A zero can also be false where the real crystal has a lower symmetry."}, "values": {"band_gap_eV": 0.0, "band_gap_with_spin_orbit_eV": 0.0}, "structure": {"cell": {"a": 13.18, "b": 5.069, "c": 5.897, "beta": 106.55}, "sites": [["Pd", "8f", 0.0989, 0.1016, 0.9457], ["Pd", "8f", 0.2031, 0.4052, 0.65], ["B", "4c", 0.25, 0.25, 0], ["Bi", "4e", 0, 0.3693, 0.25]], "relaxed_in": "r²SCAN", "starting_structure": "a calculated one from the Alexandria database"}, "ground_state": {"method": "r²SCAN", "program": "dft", "energy_above_hull_meV_per_atom": 27, "band_gap_eV": 0.0, "band_gap_with_spin_orbit_eV": 0.0, "magnetic_order": "none"}, "notes_on_the_results": {"notes": ["When HSE06 is made self-consistent with spin–orbit coupling, there is still no gap."]}, "run_times": {"this_property": ["HSE06 single point with band energies (12 atoms, 100 k-points, bands at 8 k-points): 32 s on 16 vCPUs (AMD EPYC).", "r²SCAN+SOC single point with band energies (12 atoms, 162 k-points, with a search for the band edges over many further k-points): 49 s on 16 vCPUs (AMD EPYC).", "HSE06+SOC single point with band energies (12 atoms, 100 k-points, bands at 4 k-points): 2.5 min on 32 vCPUs (AMD EPYC).", "Together these used 1.7 vCPU-hours."]}}